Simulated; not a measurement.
{"formula": "Fe3(BO3)F3", "space_group": "P6_3/m", "property": "lattice thermal conductivity", "of": {"temperature_K": 300}, "method": {"name": "the phonons' Boltzmann equation with three-phonon, four-phonon and isotope scattering but none by spins, and wave-like tunnelling between branches, on forces from r²SCAN+U", "program": "The DFT code, phono3py 4.13 and FourPhonon 1.3, with our own scripts for the force constants", "known_error": "In our test of r²SCAN near 300 K on 44 crystals that are bonded in three dimensions, it lay typically 13% above single crystals' measured values and 50% above polycrystals', and one in ten was off by a factor of 2. None of those was a metal or a magnet, or held hydrogen."}, "notes": ["The crystal is taken as perfectly ordered, and any mixing of its elements on one kind of site, as in a solid solution, would usually lower the conductivity, and greatly if their masses differ widely.", "The conductivity is a mean over directions, for the perfect lattice as it is at 0 K, whether or not that survives to this temperature.", "The force constants were fitted to the forces in 70 randomly displaced supercells, with Born charges found by perturbation theory with PBEsol+U, on the crystal as relaxed in that, with a U of 3.5 eV on Fe.", "The forces are those of the antiferromagnetic state that was calculated, at 0 K. Heat that the spins carry is left out, and so is their scattering of phonons. That scattering would lower the lattice's part, above all where the spins are disordered. In our test at 300 K, MnF₂, MnO and MnTe, and NiO and Fe₂O₃ with a U, came out at 0.7 to 1.4 times their measured conductivities, but Cr₂O₃ at 3.4 times.", "The strongest bonds set the cubic forces' share, which says little of a loosely held atom.", "The carriers' medians are weighted by the heat that each mode carries, and that of the free path needn't be the product of the other two. These medians follow whichever modes still carry the heat, so more scattering can raise them.", "Branches are counted from the lowest at each wavevector.", "The phonons' mesh has 325 wavevectors, and a listed mode's share of the heat is that of all its equivalent wavevectors together. The modes nearest Γ also stand for the longer waves that the mesh misses, so their shares, and those of the lowest frequencies, depend on the mesh.", "Tunnelling between branches is in the conductivity, and is left out of the shares of the heat and of the medians.", "The heat capacity and the diffusivity too are the vibrations' alone.", "Wavevectors q are in the reciprocal axes of the conventional cell.", "The remaining notes are on the crystal's structure and ground state.", "In our tests on oxides, the gap in r²SCAN with a U missed measured ones by 0.5 eV on average, and was about as often too wide as too narrow.", "r²SCAN+U can choose the wrong magnetic order, or give one to a crystal that really has none."], "caution": "Some of these results are doubtful; see the notes after them.", "values": {"conductivity_W_per_m_K": 4.8, "conductivity_by_axis_W_per_m_K": {"a": 3.7, "b": 3.7, "c": 7.0}, "isotopically_pure_conductivity_W_per_m_K": 4.9, "conductivity_in_100_nm_grains_W_per_m_K": 3.5, "conductivity_by_axis_within_one_100_nm_grain_W_per_m_K": {"a": 2.5, "b": 2.5, "c": 5.4}, "frequency_below_which_heat_is_carried_in_100_nm_grains_cm-1": {"50%": 73, "90%": 216}, "percent_of_heat_by_the_lowest_three_branches_in_100_nm_grains": 67, "lattice_thermal_diffusivity_mm2_per_s": 1.7, "isochoric_heat_capacity_MJ_per_m3_K": 2.75, "heat_carriers": {"median_free_path_nm": 33, "median_speed_km_per_s": 2.8, "median_lifetime_ps": 10, "percent_of_heat_capacity_that_carries_half_the_heat": 0.83}, "frequency_below_which_heat_is_carried_cm-1": {"50%": 63, "90%": 173}, "percent_of_heat_by_frequency_cm-1": {"0 to 25": 8, "25 to 50": 22, "50 to 75": 36, "75 to 100": 14, "100 to 125": 5, "125 to 150": 3, "150 to 175": 3, "175 to 200": 2, "200 to 225": 1, "225 to 250": 1, "over 250": 5}, "percent_of_heat_by_branch": {"1": 26, "2": 27, "3": 23, "4": 3, "5": 3, "6": 3, "7 to 60": 15}, "modes_that_carry_the_most_heat": [{"branch": 3, "at": "q = (1/5, 0, 0)", "equivalent_wavevectors": 6, "frequency_cm-1": 57, "speed_km_per_s": 6.0, "lifetime_ps": 18, "percent_of_heat": 8.9}, {"branch": 2, "at": "q = (1/5, 0, 1/13)", "equivalent_wavevectors": 12, "frequency_cm-1": 38, "speed_km_per_s": 3.3, "lifetime_ps": 25, "percent_of_heat": 6.4}, {"branch": 3, "at": "q = (1/5, 0, 1/13)", "equivalent_wavevectors": 12, "frequency_cm-1": 66, "speed_km_per_s": 5.0, "lifetime_ps": 10, "percent_of_heat": 6.2}, {"branch": 1, "at": "q = (1/5, 0, 0)", "equivalent_wavevectors": 6, "frequency_cm-1": 22, "speed_km_per_s": 2.6, "lifetime_ps": 45, "percent_of_heat": 4.2}, {"branch": 1, "at": "q = (1/5, 0, 1/13)", "equivalent_wavevectors": 12, "frequency_cm-1": 36, "speed_km_per_s": 2.8, "lifetime_ps": 20, "percent_of_heat": 3.6}, {"branch": 3, "at": "q = (0, 0, 1/13)", "equivalent_wavevectors": 2, "frequency_cm-1": 45, "speed_km_per_s": 5.6, "lifetime_ps": 20, "percent_of_heat": 2.8}, {"branch": 2, "at": "q = (1/5, 0, 0)", "equivalent_wavevectors": 6, "frequency_cm-1": 29, "speed_km_per_s": 2.8, "lifetime_ps": 25, "percent_of_heat": 2.8}, {"branch": 1, "at": "q = (1/5, 1/5, 1/13)", "equivalent_wavevectors": 12, "frequency_cm-1": 49, "speed_km_per_s": 2.9, "lifetime_ps": 15, "percent_of_heat": 2.4}], "heat_capacity_weighted_anharmonic_linewidth_percent_of_frequency": 2.5, "cubic_forces_at_classical_thermal_displacements_percent_of_harmonic": 17, "four_phonon_percent_of_heat_carrying_phonons_scattering": 7, "tunnelling_percent_of_conductivity": 9}, "structure": {"cell": {"a": 8.887, "c": 3.342}, "sites": [["Fe", "6h", 0.3691, 0.0306, 0.25], ["B", "2c", "1/3", "2/3", 0.25], ["O", "6h", 0.1553, 0.6007, 0.25], ["F", "6h", 0.2947, 0.2064, 0.25]], "relaxed_in": "r²SCAN+U (U = 2.5 eV on Fe)", "starting_structure": "a calculated one from the Open Quantum Materials Database"}, "ground_state": {"method": "r²SCAN+U", "program": "dft", "energy_above_hull_meV_per_atom": 0, "magnetic_order": "antiferromagnetic"}, "notes_on_the_results": {"notes": ["Those differ slightly, which adds to the error of any difference between the runs, and can by itself fail a check.", "The conductivity would be 7% higher without four-phonon scattering, and unchanged in the relaxation-time approximation.", "Our own correction for the longest sound waves, which phono3py's mesh samples poorly, gives 15% of the conductivity.", "The grains' walls are taken to scatter every phonon. The conductivity in grains includes 0.42 W/(m K) of tunnelling, which was calculated again with the walls' scattering added to the modes' widths. The values by axis within one grain include tunnelling.", "Tunnelling isn't calculated again for the mean values without four-phonon scattering and with one isotope of each element, but is held at 0.41 W/(m K).", "By the fitted force constants, the lowest optical mode at Γ is 82 cm⁻¹, moving the atoms mostly perpendicular to c, with 76% of its kinetic energy on Fe, 13% on O and 11% on F; and the lowest mode of the waves that double the cell, at M, is 46 cm⁻¹, moving the atoms mostly perpendicular to c, with 63% of its kinetic energy on Fe, 19% on F and 16% on O. A mode can be low because its atoms are heavy, so these shares needn't show which atom is held most loosely.", "A separate calculation of its harmonic spectrum, by frozen waves, found no imaginary mode at its own wavevectors.", "The remaining notes are on the crystal's structure and ground state.", "The lowest calculated mixture of competing phases rests on the fitted energy of Fe, with which that metal's compounds are usually off by 0.1 eV for each of its atoms, and seldom by over 0.3. Alloys and other metal-rich compounds of Fe are left out in r²SCAN+U, and one of them might lower the mixture."]}, "run_times": {"this_property": ["Drawing of randomly displaced supercells: 3 s on 4 vCPUs (AMD EPYC).", "r²SCAN+U single point, 72 runs (spin-polarised): from 32 s (80 atoms, 4 k-points) to 6.9 min (100 atoms, 2×2×2 k-mesh) on 16 vCPUs, summing to 1.9 h.", "r²SCAN+U single point (80 atoms, 2×2×2 k-mesh, spin-polarised): 6.1 min on 16 vCPUs (AMD EPYC).", "r²SCAN+U single point (100 atoms, 4 k-points, spin-polarised): 18 min on 32 vCPUs (Intel Xeon).", "r²SCAN+U single point, with its SCF unconverged (100 atoms, 4 k-points, spin-polarised): 8.2 min on 16 vCPUs (AMD EPYC).", "PBEsol+U single point, 4 runs (20 atoms, spin-polarised): from 11 s (54 k-points, light settings) to 21 s (63 k-points) on 4 vCPUs (AMD EPYC), summing to 60 s.", "PBEsol+U single point (20 atoms, 275 k-points, spin-polarised): 13 s on 16 vCPUs (AMD EPYC).", "PBEsol+U search for the lowest filling of the orbitals, 2 runs (20 atoms, 20 k-points, spin-polarised, light settings): 10 to 33 s each on 4 vCPUs (AMD EPYC).", "PBEsol+U relaxation (20 atoms, 63 k-points, spin-polarised, 6 steps): 19 s on 16 vCPUs (AMD EPYC).", "PBEsol+U single point with band energies, 2 runs (20 atoms, 275 k-points, spin-polarised): 13 s (bands at 9 k-points) and 25 s (bands at 68 k-points) on 16 vCPUs.", "PBEsol+U DFPT permittivity and Born charges with their ground state (20 atoms, 63 k-points, spin-polarised): 3.0 min on 16 vCPUs (AMD EPYC).", "phono3py and FourPhonon, phonon Boltzmann transport with three-phonon scattering and randomly sampled four-phonon processes, after a fit of force constants to given forces (20 atoms, 325 three-phonon q-points): 2.8 min on 16 vCPUs (Intel Xeon).", "Together these used 47 vCPU-hours."]}}